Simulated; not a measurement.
{"formula": "K2AgGeBr5", "space_group": "Cmc2_1", "property": "band gap", "method": {"name": "HSE06, without phonons or spin–orbit coupling, but for the values that name the coupling", "program": "dft", "known_error": "In our tests on 80 compounds of Cu or Ag, HSE06 missed the measured gap by 0.35 eV on average, and was usually too narrow."}, "caution": "The crystal's structure or ground state is in some doubt; see the notes after the results.", "values": {"band_gap_eV": 2.95, "gap_type": "direct", "valence_top_at": "Γ", "conduction_bottom_at": "Γ", "least_direct_gap_eV": 2.95, "band_gap_with_spin_orbit_eV": 2.92}, "structure": {"cell": {"a": 4.273, "b": 18.55, "c": 13.602}, "sites": [["K", "4a", 0, 0.1076, 0], ["K", "4a", 0, 0.1293, 0.381], ["Ag", "4a", 0, 0.4573, 0.2329], ["Ge", "4a", 0, 0.2125, 0.6724], ["Br", "4a", 0, 0.0545, 0.6224], ["Br", "4a", 0, 0.2816, 0.0339], ["Br", "4a", 0, 0.3018, 0.3148], ["Br", "4a", 0, 0.3541, 0.6868], ["Br", "4a", 0, 0.4967, 0.9114]], "relaxed_in": "r²SCAN+rVV10", "starting_structure": "a calculated one from the Alexandria database"}, "ground_state": {"method": "r²SCAN+rVV10", "program": "dft", "energy_above_hull_meV_per_atom": 25, "band_gap_eV": 2.13, "magnetic_order": "none"}, "notes_on_the_results": {"notes": ["The gap with spin–orbit coupling is HSE06's, less the 0.03 eV that the coupling takes from the gap in r²SCAN on this structure.", "The remaining notes are on the crystal's structure and ground state.", "The crystal's relaxation moved far from the starting structure."]}, "run_times": {"this_property": ["HSE06 single point with band energies (18 atoms, 20 k-points, bands at 2 k-points): 20 s on 32 vCPUs (Intel Xeon).", "r²SCAN single point, 2 runs (18 atoms): 14 s (20 k-points) and 42 s (80 k-points) on 4 vCPUs (Intel Xeon).", "r²SCAN single point with band energies (18 atoms, 20 k-points, bands at 54 k-points): 18 s on 16 vCPUs (Intel Xeon).", "r²SCAN single point with band energies (18 atoms, 20 k-points, bands at 5 k-points): 19 s on 4 vCPUs (Intel Xeon).", "r²SCAN+SOC single point with band energies (18 atoms, 20 k-points, with a search for the band edges over many further k-points): 2.6 min on 16 vCPUs (Intel Xeon).", "Together these used 62 vCPU-minutes.", "Of these, the runs added for a study of the band edges with spin–orbit coupling (methods run: r²SCAN, r²SCAN+SOC) used 51 vCPU-minutes.", "A calculation may also rest on runs that weren't added for it."]}}